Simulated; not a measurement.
{"formula": "Sr2LaAu2", "space_group": "P4/mbm", "property": "plasma frequency and Fermi velocity", "method": {"name": "r²SCAN", "program": "The DFT code and BoltzTraP2 26.3.1", "known_error": "In our tests on 28 metals, its plasma frequencies missed the measured ones by 13% in the median and were mostly too high, most of all in the magnets Fe and FeSn, at 1.7 and 2.6 times the measured."}, "notes": ["BoltzTraP2 interpolated the bands from 450 irreducible k-points. The sums over the Fermi surface are at 300 K, without spin–orbit coupling. The plasma frequency is Drude's, unscreened. All electrons are taken to have one mean free path λ, which isn't calculated. Correlations that make electrons heavier are left out."], "structure": {"cell": {"a": 8.182, "c": 4.671}, "sites": [["Sr", "4g", 0.1627, 0.6627, 0], ["La", "2b", 0, 0, 0.5], ["Au", "4h", 0.3658, 0.8658, 0.5]], "relaxed_in": "r²SCAN", "starting_structure": "a calculated one from the Alexandria database"}, "values": {"plasma_frequency_eV": 2.54, "rms_fermi_velocity_1e5_m_per_s": 2.92, "resistivity_times_mean_free_path_1e-16_ohm_m2": 25.4, "lowest_plasma_frequency_eV": 2.53, "highest_plasma_frequency_eV": 2.55, "resistivity_times_mean_free_path_along_best_axis_1e-16_ohm_m2": 25.0, "resistivity_times_mean_free_path_along_worst_axis_1e-16_ohm_m2": 26.1}, "ground_state": {"method": "r²SCAN", "program": "dft", "energy_above_hull_meV_per_atom": 69, "magnetic_order": "none"}, "notes_on_the_results": {"notes": ["The plasma frequency is 2.55 eV in the ab plane and 2.53 along c, with a root mean square of 2.54. On their own k-mesh, these sums have 0.91 states per eV and atom at the Fermi level.", "The resistivity times λ is 25.0 × 10⁻¹⁶ Ω m² in the ab plane and 26.1 along c, with a harmonic mean of 25.4."]}, "run_times": {"this_property": ["r²SCAN single point with band energies (10 atoms, 160 k-points, bands at 36 k-points): 21 s on 4 vCPUs (AMD EPYC).", "r²SCAN single point with band energies, 6 runs (10 atoms, 160 k-points): from 10 s (bands at 80 k-points) to 29 s (bands at 450 k-points) on 16 vCPUs, summing to 2.0 min.", "BoltzTraP2, band interpolation and Boltzmann transport, 4 runs (10 atoms, 8 bands): from 5 s (36 irreducible k-points) to 7 s (190 irreducible k-points) on 4 vCPUs (Intel Xeon), summing to 22 s.", "Together these used 35 vCPU-minutes."]}}